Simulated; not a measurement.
{"formula": "Cs2PdI2Cl2", "space_group": "Pmm2", "property": "spin–orbit splittings at the band edges", "method": {"name": "r²SCAN with spin–orbit coupling", "program": "dft", "known_error": "In our tests on 11 semiconductors with no atom heavier than tellurium, r²SCAN's split-off energies were typically 5% under the measured ones (in Carrier and Wei, arXiv:cond-mat/0403409), while its gaps are usually too narrow, and its spin splittings have had only one test against measurement (Sakano et al., arXiv:1205.3005)."}, "notes": ["The bands, and so the gap, were made self-consistent with spin–orbit coupling, with no atom moved.", "Coordinates of k are in the reciprocal axes of the conventional cell.", "The remaining notes are on the crystal's structure and ground state.", "In our tests on compounds of Rh, Ir, Pd, Pt or Au with oxygen or a halogen, the gap in r²SCAN+rVV10 was typically 30 to 50% narrower than HSE06's, which may itself be too wide.", "With spin–orbit coupling a gap in r²SCAN+rVV10 is usually too narrow, so it needn't be nearer the real one than the gap without."], "caution": "Some of these results are doubtful; see the notes after them.", "values": {"r²SCAN_gap_without_the_coupling_eV": 1.44, "r²SCAN_gap_with_the_coupling_eV": 1.3, "valence_top_at": "Γ", "conduction_bottom_at": "zone-boundary point k = (0, 0.5, 0.5)", "valence_spin_splitting_meV": 0, "valence_spin_splitting_coefficient_α_eV_Å": 0.07, "conduction_spin_splitting_meV": 0, "conduction_spin_splitting_coefficient_α_eV_Å": "under 0.05"}, "structure": {"cell": {"a": 4.774, "b": 7.829, "c": 7.823}, "sites": [["Cs", "1a", 0, 0, 0], ["Cs", "1b", 0, 0.5, 0.4011], ["Pd", "1c", 0.5, 0, 0.4554], ["I", "2h", 0.5, 0.2357, 0.689], ["Cl", "2h", 0.5, 0.2137, 0.2404]], "relaxed_in": "r²SCAN+rVV10", "starting_structure": "a calculated one from the Open Quantum Materials Database"}, "ground_state": {"method": "r²SCAN+rVV10", "program": "dft", "energy_above_hull_meV_per_atom": 53, "magnetic_order": "none"}, "notes_on_the_results": {"notes": ["Without the coupling, the valence edge at the zone-boundary point k = (0, 0, 0.5) has three levels within 185 meV. With it, the second pair of levels there lies 108 meV lower than the first, and the third 440 meV lower. The closest fit to one threefold level has a split-off energy of 363 meV. That doesn't count as a value, since without the coupling another level lies 546 meV lower, and the coupling here may be strong enough to mingle the two.", "Without the coupling, the conduction edge isn't a threefold level that lies clear of the other bands, so it gets no split-off energy.", "Spins at the valence edge: the band's two branches lie within 1 meV of each other. Near Γ they part by 2αk, with a linear coefficient α of 0.07 eV Å along [0 1 0], under 0.05 along [1 0 0], and next to nothing at right angles to both. The spins circle round the point at right angles to k, in Rashba's pattern. Their component along any one axis makes up at most 85% of their squared length, with each direction of k weighted by its splitting squared. Rashba's pattern makes up 85% of the spins' squared length, with the same weights.", "Spins at the conduction edge: the band's two branches lie within 1 meV of each other. Near the zone-boundary point k = (0, 0.5, 0.5) they have no splitting that is linear in k, or one with a coefficient under 0.05 eV Å. The fit gives about 0.022, which is too small to be resolved here."]}, "run_times": {"this_property": ["r²SCAN single point, 2 runs (7 atoms): 13 s (45 k-points) and 28 s (128 k-points) on 4 vCPUs (Intel Xeon).", "r²SCAN single point with band energies, 2 runs (7 atoms, 45 k-points): 16 s (bands at 15 k-points) and 30 s (bands at 68 k-points) on 4 vCPUs (Intel Xeon).", "r²SCAN+SOC single point with band energies (7 atoms, 45 k-points, with a search for the band edges over many further k-points): 45 s on 16 vCPUs (Intel Xeon).", "Together these used 18 vCPU-minutes."]}}